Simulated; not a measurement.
{"formula": "LaCrFeP2", "space_group": "I-4m2", "property": "plasma frequency and Fermi velocity", "method": {"name": "r²SCAN", "program": "The DFT code and BoltzTraP2 26.3.1", "known_error": "In our tests on 28 metals, its plasma frequencies missed the measured ones by 13% in the median and were mostly too high, most of all in the magnets Fe and FeSn, at 1.7 and 2.6 times the measured."}, "notes": ["BoltzTraP2 interpolated the bands from 244 irreducible k-points. The sums over the Fermi surface are at 300 K, without spin–orbit coupling. The plasma frequency is Drude's, unscreened. All electrons are taken to have one mean free path λ, which isn't calculated. Correlations that make electrons heavier are left out.", "These are the figures of the magnetic order that is given, and can change much with that order.", "The remaining notes are on the crystal's structure and ground state.", "r²SCAN puts the magnetic metals Cr, Fe and Co too low in energy beside many of their compounds, so one that has been made can seem unstable, most of all where that element is among its competing phases.", "r²SCAN can give a metal moments that are too large, or that the real one lacks, and can choose the wrong order."], "structure": {"cell": {"a": 3.752, "c": 12.025}, "sites": [["La", "2a", 0, 0, 0], ["Cr", "2c", 0, 0.5, 0.25], ["Fe", "2d", 0, 0.5, 0.75], ["P", "4e", 0, 0, 0.3602]], "relaxed_in": "r²SCAN", "starting_structure": "a calculated one from the Alexandria database"}, "values": {"plasma_frequency_eV": 2.7, "rms_fermi_velocity_1e5_m_per_s": 4.17, "resistivity_times_mean_free_path_1e-16_ohm_m2": 31.3, "lowest_plasma_frequency_eV": 2.13, "highest_plasma_frequency_eV": 2.94, "resistivity_times_mean_free_path_along_best_axis_1e-16_ohm_m2": 27.1, "resistivity_times_mean_free_path_along_worst_axis_1e-16_ohm_m2": 45.2, "spin_polarisation_of_current_percent": 15}, "ground_state": {"method": "r²SCAN", "program": "dft", "energy_above_hull_meV_per_atom": 125, "magnetic_order": "ferromagnetic"}, "notes_on_the_results": {"notes": ["The plasma frequency is 2.94 eV in the ab plane and 2.13 along c, with a root mean square of 2.70.", "The resistivity times λ is 27.1 × 10⁻¹⁶ Ω m² in the ab plane and 45.2 along c, with a harmonic mean of 31.3.", "The mean plasma frequency is 2.05 eV for the majority spin and 1.76 eV for the minority spin, which add in squares. In these sums the two spins have 0.13 and 0.14 states per eV and atom, with root-mean-square velocities of 4.55 and 3.78 × 10⁵ m/s. With one relaxation time, the current's spin polarisation is 15%, in favour of the majority spin."]}, "run_times": {"this_property": ["r²SCAN single point with band energies (5 atoms, 1,024 k-points, bands at 89 k-points, spin-polarised): 43 s on 4 vCPUs (Intel Xeon).", "r²SCAN single point with band energies, 2 runs (5 atoms, 1,024 k-points, spin-polarised): 25 s (bands at 244 k-points) and 26 s (bands at 320 k-points) on 16 vCPUs (Intel Xeon).", "BoltzTraP2, band interpolation and Boltzmann transport, 2 runs (5 atoms, 7 bands): 5 s (89 irreducible k-points) and 6 s (244 irreducible k-points) on 4 vCPUs (AMD EPYC).", "Together these used 17 vCPU-minutes."]}}